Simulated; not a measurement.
{"formula": "Sc2OCl3", "space_group": "C2/m", "property": "electric field gradients and quadrupole couplings", "method": {"name": "r²SCAN+rVV10", "program": "dft", "known_error": "In our tests on 74 crystals, 83 quadrupole couplings of various elements lay typically 10% from the measured ones, and within 25% four times in five, though small ones can be far off."}, "notes": ["The gradients are for atoms at rest. Vzz is the tensor's principal value of largest size. A coupling is the size of eQVzz/h, for the isotope's tabulated quadrupole moment Q (Stone, IAEA, INDC(NDS)-0833, 2021). A site's number counts its element's sites in the structure's order."], "caution": "Some of these results are doubtful; see the notes after them.", "structure": {"cell": {"a": 15.367, "b": 3.583, "c": 9.934, "beta": 121.83}, "sites": [["Sc", "4i", 0.0784, 0, 0.455], ["Sc", "4i", 0.3665, 0, 0.2139], ["O", "4i", 0.0819, 0, 0.6691], ["Cl", "4i", 0.1663, 0, 0.0143], ["Cl", "4i", 0.2805, 0, 0.3864], ["Cl", "4i", 0.4567, 0, 0.7607]], "relaxed_in": "r²SCAN+rVV10", "starting_structure": "a calculated one from the Alexandria database"}, "values": {"sites": {"Sc1": {"Vzz_1e21_V_per_m2": -1.8, "asymmetry": 0.38, "isotope": "45Sc", "quadrupole_coupling_size_MHz": 9.56, "highest_NQR_line_MHz": 2.02}, "Sc2": {"Vzz_1e21_V_per_m2": -4.74, "asymmetry": 0.86, "isotope": "45Sc", "quadrupole_coupling_size_MHz": 25.2, "highest_NQR_line_MHz": 4.98}, "O": {"Vzz_1e21_V_per_m2": 1.14, "asymmetry": 0.35, "isotope": "17O", "quadrupole_coupling_size_MHz": 0.704, "highest_NQR_line_MHz": 0.206}, "Cl1": {"Vzz_1e21_V_per_m2": -3.66, "asymmetry": 0.73, "Vzz_axis": "at 61° to its shortest bond (to Sc)", "isotope": "35Cl", "quadrupole_coupling_size_MHz": 7.23, "highest_NQR_line_MHz": 3.93}, "Cl2": {"Vzz_1e21_V_per_m2": -3.22, "asymmetry": 0.82, "Vzz_axis": "at 58° to its shortest bond (to Sc)", "isotope": "35Cl", "quadrupole_coupling_size_MHz": 6.37, "highest_NQR_line_MHz": 3.52}, "Cl3": {"Vzz_1e21_V_per_m2": 2.44, "asymmetry": 0.95, "Vzz_axis": "at 32° to its shortest bond (to Sc)", "isotope": "35Cl", "quadrupole_coupling_size_MHz": 4.83, "highest_NQR_line_MHz": 2.75}}}, "ground_state": {"method": "r²SCAN+rVV10", "program": "dft", "energy_above_hull_meV_per_atom": 15, "magnetic_order": "none"}, "notes_on_the_results": {"notes": ["By Löwdin's projections, Cl1's p orbital along the axis of Vzz holds 1.88 electrons, and the two across it 1.82 each on average; Cl2's p orbital along the axis of Vzz holds 1.84 electrons, and the two across it 1.81 each on average; Cl3's p orbital along the axis of Vzz holds 1.80 electrons, and the two across it 1.82 each on average. These counts move charge from anions to cations, so they compare only between sites with like neighbours, and to about 0.03 electron. In our tests an imbalance of under 0.2 electron followed the gradient poorly.", "Where the asymmetry is near 1, Vzz's sign and axis say little.", "The remaining notes are on the crystal's structure and ground state.", "At its size, the gap in r²SCAN+rVV10 is typically 20 to 40% too narrow, by our tests, and can be under half the real one."]}, "run_times": {"this_property": ["r²SCAN+rVV10 single point with electric field gradients (12 atoms, 192 k-points): 12 s on 16 vCPUs (Intel Xeon).", "r²SCAN+rVV10 single point (12 atoms, 192 k-points): 28 s on 16 vCPUs (Intel Xeon).", "Together these used 11 vCPU-minutes."]}}